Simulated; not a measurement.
{"formula": "ZrCoPtZn", "space_group": "F-43m", "property": "Bader charges", "method": {"name": "r²SCAN, with Bader's analysis of the density", "program": "our DFT code", "known_error": "In our tests on over 100 crystals, our DFT code's and VASP's mean charges of an element differed by 0.01 e in the median, and by about 0.3 e at most, in perchlorates, where our DFT code's match a calculation with all the electrons."}, "notes": ["A Bader charge is not an oxidation state: in a salt it's usually smaller, and in an alloy it also counts how the atoms share the space.", "Our own script averages the atoms' charges, and gives any maximum of the density on a bond between two like atoms of a non-metal or metalloid to those atoms.", "Electrons between the atoms, as in an electride, count as an atom's unless the density has a maximum there.", "The values leave out spin–orbit coupling.", "The remaining notes are on the crystal's structure and ground state.", "r²SCAN puts the magnetic metals Cr, Fe and Co too low in energy beside many of their compounds, so one that has been made can seem unstable, most of all where that element is among its competing phases.", "r²SCAN can give a metal moments that are too large, or that the real one lacks, and can choose the wrong order."], "structure": {"cell": {"a": 6.27}, "sites": [["Zr", "4a", 0, 0, 0], ["Co", "4c", 0.25, 0.25, 0.25], ["Pt", "4d", 0.75, 0.75, 0.75], ["Zn", "4b", 0.5, 0.5, 0.5]], "relaxed_in": "r²SCAN", "starting_structure": "a calculated one from the Open Quantum Materials Database"}, "values": {"mean_charges_e": {"Zr": 1.69, "Co": -0.28, "Pt": -1.64, "Zn": 0.22}, "mean_basin_volumes_Å3": {"Zr": 12.5, "Co": 14.2, "Pt": 22.4, "Zn": 12.5}}, "ground_state": {"method": "r²SCAN", "program": "our DFT code", "energy_above_hull_meV_per_atom": 58, "magnetic_order": "antiferromagnetic"}, "run_times": {"this_property": ["Our DFT code, r²SCAN single point with Bader charges (8 atoms, 720 k-points, spin-polarised): 95 s on 4 vCPUs (Intel Xeon)."]}}